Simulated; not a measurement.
{"formula": "PbFe(SeO4)2", "space_group": "C2/m", "property": "relaxed structure and formation energy", "method": {"name": "r²SCAN+U (U = 2.5 eV on Fe)", "program": "dft", "known_error": "On oxides and halides with a U in our tests, it missed measured formation enthalpies by 0.03 eV per atom and volumes by 1% on average. Its competing phases and elements may have used any of our builds. Put on one zero, their energies agreed within 0.13 meV per atom in nine of ten, but about one magnetic run in fifty ended in another state."}, "notes": ["A learned potential took the relaxation's first steps, and DFT finished it. No distortion of lower symmetry was looked for, except any that an order of spins or orbitals brings, so the crystal may be unstable against one.", "The values with spin–orbit coupling rest on a further run, with no atom moved and the spins started along c. All the others leave it out. In our tests on four compounds of Pb, formation energies lay 0.12 eV per atom below measured enthalpies on average without the coupling, and 0.03 below with it.", "The hull is built from a list of measured and predicted phases of these elements, in the same method. Most of those were relaxed by a learned potential and then loosely by DFT, which in a few left the potential's cell as it was.", "The energies of the metals with a U, and of O₂, F₂ and Cl₂, each have a shift that is fitted to measured formation enthalpies.", "A label such as O1 counts that element's sites, in the structure's order.", "Through its 6 O, Pb shares edges with 2 Fe, and corners with 6 Se. Through its 6 O, Fe shares edges with 2 Pb, and corners with 6 Se. Through its 4 O, Se shares corners with 3 Pb and 3 Fe.", "The formation energy is relative to fcc Pb, Fe's fitted energy, trigonal Se and O₂'s fitted energy.", "Our list of phases has no other structure of this formula, so none was compared.", "Its gap is called direct or indirect in the zone of the magnetic cell, which is twice as large as the crystal's primitive cell and folds its bands.", "In our tests on oxides, the gap in r²SCAN with a U missed measured ones by 0.5 eV on average, and was about as often too wide as too narrow.", "With spin–orbit coupling a gap in r²SCAN+U is usually too narrow, so it needn't be nearer the real one than the gap without.", "r²SCAN+U can choose the wrong magnetic order, or give one to a crystal that really has none."], "caution": "Some of these results are doubtful; see the notes after them.", "values": {"formation_energy_eV_per_atom": -1.108, "energy_above_hull_meV_per_atom": 54, "band_gap_eV": 2.28, "gap_is_direct": false, "least_direct_gap_eV": 2.37, "density_g_per_cm3": 5.18, "volume_Å3_per_atom": 14.68, "magnetic_order": "antiferromagnetic", "kind_of_order_is_decided_in_this_method": true, "net_moment_μB_per_formula_unit": 0.0, "formation_energy_with_spin_orbit_eV_per_atom": -1.075, "band_gap_with_spin_orbit_eV": 2.08, "dimensions_of_bonding": 3, "is_polar": false, "nearest_neighbours_Å": {"Se–O": 1.63, "Fe–O": 2.03, "Pb–O": 2.58}, "neighbours": {"Pb": "6 O (2 at 2.58 and 4 at 2.60 Å)", "Fe": "6 O (2 at 2.03 and 4 at 2.17 Å) [FeO₆ octahedron, angles 83 to 97°]", "Se": "4 O (1 at 1.63, 1 at 1.64 and 2 at 1.66 Å) [SeO₄ tetrahedron, angles 107 to 117°]", "O1": "1 Se at 1.63 Å and 1 Fe at 2.03 Å (Se–O–Fe 135°)", "O2": "1 Se at 1.64 Å and 1 Pb at 2.58 Å (Se–O–Pb 132°)", "O3": "1 Se at 1.66 Å, 1 Fe at 2.17 Å (Se–O–Fe 129°) and 1 Pb at 2.60 Å"}, "shortest_distances_of_other_pairs_Å": {"Pb–Fe": 3.77}, "lowest_mixture_of_other_formulas": [{"formula": "PbSeO4", "space_group": "P2_1/c", "share_of_atoms": 0.5, "formation_energy_eV_per_atom": -1.142, "structure_is_from": "the Materials Project"}, {"formula": "Fe2(SeO4)3", "space_group": "P2_1/c", "share_of_atoms": 0.236, "formation_energy_eV_per_atom": -1.024, "structure_is_from": "the Materials Project"}, {"formula": "Fe2O(SeO3)2", "space_group": "Pccn", "share_of_atoms": 0.229, "formation_energy_eV_per_atom": -1.267, "structure_is_from": "the Materials Project"}, {"formula": "Fe2O3", "space_group": "R-3c", "share_of_atoms": 0.035, "formation_energy_eV_per_atom": -1.703, "structure_is_from": "the Materials Project"}], "energy_above_that_mixture_meV_per_atom": 54}, "structure": {"cell": {"a": 8.346, "b": 5.61, "c": 7.545, "beta": 94.3}, "sites": [["Pb", "2a", 0, 0, 0], ["Fe", "2c", 0, 0, 0.5], ["Se", "4i", 0.3704, 0, 0.7185], ["O", "4i", 0.2432, 0, 0.5436], ["O", "4i", 0.2935, 0, 0.9127], ["O", "8j", 0.016, 0.257, 0.2872]], "relaxed_in": "r²SCAN+U (U = 2.5 eV on Fe)", "before_relaxation": {"source": "a calculated one, made by putting other elements into a structure from the Materials Project or the Crystallography Open Database and relaxing it with the learned potential PET-OMat", "space_group": "C2/m", "cell": {"a": 8.662, "b": 5.709, "c": 7.588, "beta": 92.23}, "sites": [["Pb", "2a", 0, 0, 0], ["Fe", "2c", 0, 0, 0.5], ["Se", "4i", 0.3609, 0, 0.7205], ["O", "4i", 0.2369, 0, 0.5486], ["O", "4i", 0.2843, 0, 0.9189], ["O", "8j", 0.0263, 0.2576, 0.2874]]}}, "notes_on_the_results": {"notes": ["Occupations of the d shells' natural orbitals, out of 1 for each spin, with U = 2.5 eV on Fe: Fe, majority 1.00 × 3, 0.99, 0.98 and minority 0.98, 0.11, 0.07, 0.03 × 2.", "The electrons with a U may settle in several states, and this is the lowest that a search found in this cell."]}, "run_times": {"relaxation_and_ground_state": ["The learned potential PET-OMat, first guess at the structure, which DFT may not use (12 atoms): 9 s on 4 vCPUs (Intel Xeon).", "r²SCAN+U single point, 11 runs: from 8 s (12 atoms, 63 k-points, light settings) to 32 s (24 atoms, 16 k-points, spin-polarised, light settings) on 4 vCPUs (Intel Xeon), summing to 3.4 min.", "r²SCAN+U single point, 4 runs (24 atoms, 32 k-points, spin-polarised, light settings): 7 to 14 s each on 16 vCPUs (Intel Xeon), summing to 44 s.", "r²SCAN+U search for the lowest filling of the orbitals, 2 runs (spin-polarised, light settings): 30 s (24 atoms, 8 k-points) and 51 s (12 atoms, 18 k-points) on 4 vCPUs (Intel Xeon).", "r²SCAN+U relaxation, 5 runs (spin-polarised): from 21 s (12 atoms, 240 k-points, 2 steps) to 89 s (24 atoms, 128 k-points, 2 steps) on 16 vCPUs (Intel Xeon), summing to 3.3 min.", "r²SCAN+U single point with band energies, 3 runs (24 atoms, spin-polarised): from 15 s (24 k-points, bands at 13 k-points) to 1.7 min (128 k-points, bands at 46 k-points) on 16 vCPUs (Intel Xeon), summing to 2.9 min.", "r²SCAN+U+SOC single point with band energies, 2 runs (24 atoms, 24 k-points): 36 s (with a search for the band edges over many further k-points) and 81 s (bands at 13 k-points) on 16 vCPUs.", "Together these used 2.7 vCPU-hours."]}}